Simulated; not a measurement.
{"formula": "CuCdAlTe3", "space_group": "Cm", "property": "point defect", "of": {"defect": "interstitial H"}, "method": {"name": "HSE06 supercell at one k-point, with the atoms held where r²SCAN+rVV10 left them after a search in PBEsol, and corrected for its size", "program": "VASP 6.6.1, with our DFT code for the band gap and the permittivities, our DFT code for the step to the valence-band top, and pydefect 0.10.1 for the correction", "known_error": "Hydrogen's levels were 0.09 eV from measured ones on average in eight semiconductors. Any check of this hybrid's levels against measurement, here or in the notes, used r²SCAN's step from the supercell's highest filled level to the valence-band top. None was repeated with the hybrid's own step, which is used here. That step is calculated in our DFT code, and is taken to be the same in VASP."}, "notes": ["Charges from +1 to −1 were calculated, in a supercell of 48 atoms whose images lie 10.7 Å apart. There, at one mean-value k-point, away from Γ, VASP relaxed twelve defect structures with PBEsol, and then, with r²SCAN+rVV10, the best at each charge that the defect held. A relaxation stops, often at its first step in the second functional, once it is predicted to gain under 4 meV more in the first or 8 meV in the second, and that gain is counted. One that runs out of steps may have up to 50 meV left. The size correction (after Kumagai and Oba) uses a static permittivity of 10.5 to 10.7 by axis.", "Only its likeliest places were calculated, so a lower one may have been missed. Only the nearest neighbours are listed, so longer bonds may be left out.", "The remaining notes are on the crystal's structure and ground state.", "r²SCAN+rVV10 puts Cu's and Ag's filled d levels too high, so such a compound's gap is typically 0.6 to 1.1 eV too narrow, and can close."], "values": {"host_band_gap_eV": 1.51, "stable_charges": [1, -1], "transition_levels": [{"charges": "+1/-1", "above_valence_band_eV": 0.37, "below_conduction_band_eV": 1.14}]}, "structure": {"cell": {"a": 14.451, "b": 4.342, "c": 6.21, "beta": 115.33}, "sites": [["Cu", "2a", 0, 0, 0], ["Cd", "2a", 0.3326, 0, 0.3168], ["Al", "2a", 0.6598, 0, 0.6341], ["Te", "2a", 0.1513, 0, 0.8802], ["Te", "2a", 0.5046, 0, 0.2199], ["Te", "2a", 0.8347, 0, 0.606]], "relaxed_in": "r²SCAN+rVV10", "starting_structure": "a calculated one, made by putting other elements into a structure from the Materials Project or the Crystallography Open Database and relaxing it with the learned potential PET-OMat"}, "ground_state": {"method": "r²SCAN+rVV10", "program": "our DFT code", "energy_above_hull_meV_per_atom": 16, "magnetic_order": "none"}, "notes_on_the_results": {"notes": ["VASP then ran HSE06 on three of the defect's structures and on the perfect cell, with the atoms held. Those are the states that were stable in r²SCAN or might become so, and the hybrid hasn't tested any other charge. The valence-band top is the perfect cell's highest level, moved by HSE06's own step from its k-point to the true top, and the gap of 1.5 eV is HSE06's by our DFT code. These values leave out spin–orbit coupling, which narrows the ground state's gap by 0.10 eV. The step from the perfect cell's highest filled level to the valence-band top is 0.51 eV, by two HSE06 runs in our DFT code on r²SCAN+rVV10's structures: the perfect supercell at its one k-point, and the crystal's own cell on a k-mesh. Having only one k-point shifts that level, usually downwards through the exact exchange, and counting the step from it cancels that error.", "As the Fermi level rises through the gap, the defect's charge goes from +1 to −1. (+1/−1) lies 0.37 eV above the valence-band top and 1.14 eV below the conduction-band bottom. It takes more than one electron at once (negative U), and there the charge 0 lies 0.33 eV higher by a hydrogen-like estimate.", "Counting from the valence-band top, the study from r²SCAN+rVV10's energies, in the same gap, has (+1/−1) at 0.41 eV.", "At a charge of +1, it has 1 Cu at 1.53 Å. At a charge of −1, it has 2 Al at 1.71 to 1.74 Å, and 2 Al atoms have moved 0.7 Å towards it."]}, "run_times": {"this_property": ["Our DFT code, r²SCAN single point, 2 runs (6 atoms): 11 s (48 k-points) and 22 s (243 k-points) on 4 vCPUs (AMD EPYC).", "Our DFT code, r²SCAN single point with band energies, 3 runs (6 atoms): from 10 s (48 k-points, bands at 5 k-points) to 23 s (48 k-points, bands at 110 k-points) on 4 vCPUs (AMD EPYC), summing to 46 s.", "Our DFT code, HSE06 single point with band energies (6 atoms, 72 k-points, bands at 1 k-point): 59 s on 16 vCPUs (AMD EPYC).", "Our DFT code, r²SCAN DFPT Γ-point phonons, permittivity and Born charges with their ground state (6 atoms, 135 k-points, further k-points of its own for the field's response): 52 s on 16 vCPUs (AMD EPYC).", "pydefect, finite-size charge corrections, 21 runs: 2 to 3 s each on 4 vCPUs, summing to 51 s.", "Our DFT code, HSE06 single point of the perfect supercell for the step to the valence-band top (48 atoms, 1 k-point): 47 s on 16 vCPUs (Intel Xeon).", "Our DFT code, HSE06 single point with band edges for the step to the valence-band top (6 atoms, 120 k-points): 40 s on 16 vCPUs (Intel Xeon).", "Its runs, timed or not, include those on the perfect crystal, and the semilocal search for the defect's structures."]}}